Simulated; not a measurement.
{"formula": "CaCoNiGe2", "space_group": "I-4m2", "property": "relaxed structure and formation energy", "method": {"name": "r²SCAN", "program": "dft", "known_error": "On magnetic metals in our tests, it missed measured formation enthalpies by 0.08 eV per atom and volumes by 2% on average. Its competing phases and elements may have used any of our builds. Put on one zero, their energies agreed within 0.13 meV per atom in nine of ten, but about one magnetic run in fifty ended in another state."}, "notes": ["A learned potential took the relaxation's first steps, and DFT finished it. No distortion of lower symmetry was looked for, except any that an order of spins or orbitals brings, so the crystal may be unstable against one.", "The hull is built from a list of measured and predicted phases of these elements, in the same method. Most of those were relaxed by a learned potential and then loosely by DFT, which in a few left the potential's cell as it was.", "In our tests the cohesive energies of 22 transition metals missed by 0.4 eV per atom on average, and a compound carries its elements' errors in proportion.", "The states at the Fermi level are averaged over about 0.1 eV.", "Our list of phases has no other structure of this formula, so none was compared.", "r²SCAN puts the magnetic metals Cr, Fe and Co too low in energy beside many of their compounds, so one that has been made can seem unstable, most of all where that element is among its competing phases. In our tests, the formation energies of CoSb, Co₂P, Zr₂Co, HfCo₂, FeGe, FeSi and Cr₃Si lay about 0.1 to 0.2 eV per atom above measured ones, but those of Pt's alloys with Cr or Fe (CrPt₃, FePt, FePt₃ and Fe₃Pt) lay about as far below.", "r²SCAN can give a metal moments that are too large, or that the real one lacks, and can choose the wrong order."], "structure": {"cell": {"a": 4.019, "c": 10.122}, "sites": [["Ca", "2a", 0, 0, 0], ["Co", "2c", 0, 0.5, 0.25], ["Ni", "2d", 0, 0.5, 0.75], ["Ge", "4e", 0, 0, 0.3687]], "relaxed_in": "r²SCAN", "before_relaxation": {"source": "a calculated one from the Open Quantum Materials Database", "space_group": "I-4m2", "cell": {"a": 4.024, "c": 10.194}, "sites": [["Ca", "2a", 0, 0, 0], ["Co", "2c", 0, 0.5, 0.25], ["Ni", "2d", 0, 0.5, 0.75], ["Ge", "4e", 0, 0, 0.3705]]}}, "values": {"formation_energy_eV_per_atom": -0.491, "energy_above_hull_meV_per_atom": 0, "cohesive_energy_eV_per_atom": 4.33, "band_gap_eV": 0.0, "states_at_fermi_level_per_eV_per_atom": 0.38, "unenhanced_sommerfeld_coefficient_mJ_per_K2_per_mol_of_atoms": 0.9, "density_g_per_cm3": 6.15, "volume_Å3_per_atom": 16.35, "magnetic_order": "antiferromagnetic", "kind_of_order_is_decided_in_this_method": true, "net_moment_μB_per_formula_unit": 0.0, "dimensions_of_bonding": 3, "is_polar": false, "nearest_neighbours_Å": {"Co–Ge": 2.34, "Ni–Ge": 2.34, "Ca–Ge": 3.14}, "neighbours": {"Ca": "8 Ge at 3.14 Å, 4 Co at 3.23 Å and 4 Ni at 3.23 Å [2 more Ge at 3.73 Å]", "Co": "4 Ge at 2.34 Å, 4 Ni at 2.84 Å and 4 Ca at 3.23 Å", "Ni": "4 Ge at 2.34 Å, 4 Co at 2.84 Å and 4 Ca at 3.23 Å", "Ge": "2 Co at 2.34 Å, 2 Ni at 2.34 Å, 1 Ge at 2.66 Å and 4 Ca at 3.14 Å [1 more Ca at 3.73 Å]"}, "lowest_mixture_of_other_formulas": [{"formula": "Ca2CoNi3Ge4", "space_group": "P-4m2", "share_of_atoms": 0.667, "formation_energy_eV_per_atom": -0.523, "structure_is_from": "our own calculations"}, {"formula": "CaCo2Ge2", "space_group": "I4/mmm", "share_of_atoms": 0.333, "formation_energy_eV_per_atom": -0.398, "structure_is_from": "the Materials Project"}], "energy_above_that_mixture_meV_per_atom": -9}, "notes_on_the_results": {"notes": ["The formation energy is relative to fcc Ca, ferromagnetic fcc Co (lower in r²SCAN than its usual form), ferromagnetic fcc Ni and diamond Ge."]}, "run_times": {"relaxation_and_ground_state": ["The learned potential PET-OMat, first guess at the structure, which DFT may not use (5 atoms): 11 s on 4 vCPUs (AMD EPYC).", "r²SCAN single point, 9 runs: from 10 s (5 atoms, 400 k-points, light settings) to 29 s (10 atoms, 200 k-points, spin-polarised, light settings) on 4 vCPUs (AMD EPYC), summing to 2.6 min.", "r²SCAN single point, 2 runs (10 atoms, spin-polarised): 18 s (288 k-points, light settings) and 28 s (576 k-points) on 16 vCPUs (AMD EPYC).", "r²SCAN relaxation (5 atoms, 512 k-points, spin-polarised, 5 steps): 25 s on 4 vCPUs (AMD EPYC).", "r²SCAN relaxation, 2 runs (spin-polarised): 15 s (5 atoms, 1,125 k-points, 4 steps) and 19 s (10 atoms, 240 k-points, 5 steps) on 16 vCPUs (AMD EPYC).", "r²SCAN single point with band energies (10 atoms, 576 k-points, bands at 254 k-points, spin-polarised): 45 s on 16 vCPUs (AMD EPYC).", "Together these used 46 vCPU-minutes."]}}